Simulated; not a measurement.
{"material": "amorphous SiO₂/largely crystalline HfO₂ with an oxide layer of 50% Ba and 50% Th", "family": "dipole layers between amorphous silica and largely crystalline hafnia", "design": {"dopant": "Ba", "codopant": "Th", "share": 50}, "added_cations_1e14_per_cm2": {"Ba": 3.63, "Th": 3.63}, "method": "Learned potentials made this structure. NEP89 quenched the two films, and PET-MAD relaxed them, and then, with every mass set to 25 u, melted the middle of the stack at 5000 K, held it at 3200 K for 4.5 ps, cooled it to 1400 K in 9 ps and then to 100 K, and relaxed it. r²SCAN at 500 eV (PAW, Γ point, dipole correction) then relaxed it for up to 12 steps, towards 0.12 eV/Å. Atoms tagged 0 stayed where the potentials put them, and those tagged 2 moved as one body. The undoped stacks' and crystalline oxides' values were calculated beforehand in the DFT code, with the same PAW files. A threshold shift is the vacuum step of a blank, which is the same stack with a layer of HfO₂, less this stack's.", "check_against_measurements": "This method missed its check: for six elements, differences between mean shifts were 0.32 V off, where 0.25 was allowed and predicting no change gives 0.44. That supports a large change's direction, and not its size. The other quantities are unchecked. No measured shift was compared for Ba. No measured shift was compared for Th.", "limits": "There is no silicon channel, gate metal or fixed charge, and the layer was put at the interface by hand. The potentials have no explicit long-range electrostatics. PET-MAD's energies favour large dipoles more than r²SCAN's do, so it probably exaggerates differences between layers. The slab's free faces can set its gap. The melt's height is fixed by an assumed volume for each oxide, which the added thickness mostly repeats.", "note": "This is one small glass. Its step scatters from glass to glass by 0.6 to 1.2 V, depending on the layer, so only the mean of many is a prediction. A state's shares are as the DFT code divides it among the atoms, and another division would give other shares.", "zero_of_the_shifts": "The blank only adds HfO₂ to HfO₂, which should shift nothing, yet its vacuum step lies 0.26 ± 0.05 V from that of the stack with no layer, for an unknown cause. So the zero of these shifts is unsure by about that much, and those from the blank were mostly more negative than the measured ones.", "threshold_shift_of_all_cells_V": {"mean": -1.018, "standard_error": 0.074, "cells": 128, "mean_from_the_stack_with_no_layer": -0.753}, "r2SCAN": {"vacuum_step_hafnia_less_silica_eV": -1.366, "slab_gap_eV": 4.037, "highest_filled_state_shares": {"Si": 0.05, "O": 0.93, "Hf": 0.0, "Th": 0.0, "Ba": 0.03}, "lowest_empty_state_shares": {"Si": 0.0, "O": 0.4, "Hf": 0.6, "Th": 0.0, "Ba": 0.0}, "threshold_shift_V": -0.776, "largest_force_left_eV_per_angstrom": 0.096, "dopants": {"Ba": {"effective_coordination_number": 5.94, "oxygen_bond_angstrom": 2.738, "share_of_its_oxygens_on_Si": 0.7, "share_of_its_oxygens_on_Hf": 0.35}, "Th": {"effective_coordination_number": 5.9, "oxygen_bond_angstrom": 2.338, "share_of_its_oxygens_on_Si": 0.58, "share_of_its_oxygens_on_Hf": 0.5}}, "Si_O_Si_bridges": 38, "oxygens_on_one_Si": 20, "O_O_bonds": 0}, "structure_from_the_learned_potentials": {"cell_angstrom": [10.5, 10.5, 30.0], "elements": "Si Si O O O Si O Si Si O O Si O O Si O O O O O O Si O O Si Si Si Si O O O Si O O O O Si O Si O O O O O Si O O O Si O O Si O Si O O Si O O O Si O Si O O O O O Si O Si O Hf O Hf O O O O O O O O O Hf Hf Hf Hf O O O O O O O Hf Hf Hf O O O O O Hf Hf O O O O Hf O Hf O O O Hf O Hf Hf O Hf O O Hf O O O O Hf Hf Hf O Hf O O O O O Hf O Hf O O O O Th O Ba O O Ba Ba O O O O O Ba Th Th Th O O O", "tags": "11010011101110000100101101000010011000100000001101111100010111110011101111111111112121212122211211222122222122221212212212121221212111212111122211111111111111111111", "positions_angstrom": [[8.987, 5.414, 12.912], [5.694, 7.513, 9.586], [6.332, 1.3, 5.303], [5.678, 3.828, 17.3], [5.314, 8.679, 8.51], [4.929, 1.329, 6.157], [0.048, 0.157, 18.655], [8.074, 3.662, 10.665], [10.246, 2.808, 12.405], [9.841, 3.925, 7.03], [6.681, 2.983, 11.123], [6.449, 1.46, 11.729], [1.084, 3.366, 11.691], [1.359, 10.039, 5.55], [8.41, 9.022, 7.497], [3.289, 8.158, 5.73], [5.456, 6.79, 6.526], [8.348, 5.077, 11.436], [3.045, 9.826, 7.743], [9.927, 9.384, 7.068], [4.434, 6.564, 10.147], [8.284, 3.799, 7.492], [2.956, 2.349, 10.231], [10.44, 1.568, 13.4], [10.483, 0.13, 6.195], [6.217, 8.604, 15.79], [7.74, 1.018, 6.077], [6.879, 6.454, 7.221], [4.402, 2.863, 6.237], [0.426, 1.409, 7.065], [9.194, 2.596, 11.189], [3.821, 6.833, 6.509], [3.861, 0.31, 5.466], [1.926, 7.748, 17.046], [9.731, 4.012, 13.407], [8.003, 7.577, 6.892], [0.567, 2.962, 7.456], [3.082, 6.84, 7.987], [1.707, 3.382, 10.201], [7.867, 2.301, 7.064], [8.279, 9.181, 9.089], [9.19, 0.723, 5.324], [6.716, 6.516, 8.84], [3.444, 5.372, 5.883], [4.472, 10.071, 8.516], [1.948, 3.514, 6.882], [0.342, 7.955, 19.186], [4.085, 10.459, 10.012], [2.856, 9.693, 6.112], [7.768, 5.715, 13.921], [4.847, 1.428, 11.974], [3.364, 5.738, 9.162], [6.44, 8.219, 10.834], [10.464, 10.269, 17.005], [8.104, 3.951, 9.084], [0.556, 2.949, 9.074], [3.469, 4.04, 6.832], [8.653, 9.296, 11.751], [7.447, 10.14, 6.859], [5.776, 9.46, 17.125], [4.572, 3.361, 16.106], [2.447, 0.4, 12.09], [0.685, 7.167, 13.984], [10.156, 6.528, 12.843], [3.98, 4.497, 8.337], [5.157, 0.792, 7.69], [2.204, 4.979, 10.011], [6.859, 0.357, 10.564], [3.496, 1.03, 11.111], [7.414, 4.981, 6.796], [7.609, 9.418, 10.556], [7.338, 1.124, 13.034], [7.52, 6.555, 20.564], [8.027, 2.907, 15.907], [7.546, 1.323, 20.563], [5.787, 5.424, 20.861], [7.543, 7.95, 19.097], [7.564, 0.012, 18.84], [9.262, 2.733, 20.947], [6.711, 7.127, 16.292], [4.006, 2.705, 19.178], [9.286, 0.173, 20.821], [2.3, 9.64, 24.688], [7.39, 5.178, 18.938], [2.297, 2.956, 23.163], [2.373, 4.001, 19.358], [5.797, 8.205, 23.168], [9.161, 9.174, 19.428], [4.048, 6.801, 22.682], [5.856, 2.681, 20.996], [9.299, 9.636, 24.693], [7.547, 9.323, 22.876], [2.297, 1.58, 24.635], [9.405, 5.451, 20.504], [7.324, 9.661, 15.184], [4.05, 0.29, 24.26], [0.205, 6.862, 17.276], [9.166, 4.014, 19.144], [2.298, 6.83, 24.638], [0.548, 9.323, 22.873], [0.551, 6.802, 22.682], [5.793, 7.948, 20.995], [0.548, 4.073, 22.87], [5.798, 2.956, 23.163], [7.549, 0.289, 24.261], [2.295, 4.388, 24.689], [7.546, 6.803, 22.682], [2.2, 2.715, 21.001], [4.047, 1.552, 22.679], [7.548, 5.54, 24.262], [0.55, 1.551, 22.677], [9.298, 2.956, 23.162], [9.221, 7.926, 21.076], [5.799, 4.384, 24.692], [5.844, 0.159, 20.761], [4.047, 5.54, 24.264], [7.549, 1.552, 22.678], [5.822, 9.225, 19.25], [0.549, 5.539, 24.26], [9.298, 6.826, 24.636], [0.466, 1.444, 20.492], [4.048, 4.074, 22.875], [2.334, 5.341, 20.894], [9.298, 8.206, 23.167], [2.351, 7.91, 20.933], [4.051, 9.326, 22.871], [9.298, 1.576, 24.631], [9.482, 0.706, 16.135], [2.299, 8.206, 23.166], [4.022, 1.265, 20.553], [0.549, 0.29, 24.259], [9.728, 8.786, 17.173], [4.074, 6.612, 20.574], [7.565, 2.623, 18.931], [5.797, 9.634, 24.697], [4.243, 7.864, 18.933], [9.299, 4.386, 24.69], [4.049, 5.218, 19.018], [5.726, 3.984, 19.385], [2.149, 0.273, 20.487], [0.693, 6.561, 20.612], [5.799, 1.574, 24.63], [7.549, 4.074, 22.873], [5.795, 6.825, 24.638], [0.206, 8.742, 14.15], [7.028, 1.148, 16.675], [0.263, 6.317, 15.353], [3.876, 6.371, 16.605], [9.473, 4.995, 17.33], [5.018, 1.821, 15.841], [2.82, 9.846, 14.268], [0.435, 3.081, 15.8], [1.117, 5.579, 18.688], [4.202, 0.012, 18.932], [4.994, 8.284, 14.776], [2.278, 7.09, 13.742], [3.042, 3.687, 16.562], [4.895, 6.329, 13.04], [2.359, 9.274, 18.72], [7.41, 5.018, 16.083], [9.053, 10.241, 13.691], [0.518, 2.922, 18.959], [5.094, 4.484, 14.993], [1.513, 10.423, 16.617]]}, "structure_after_r2SCAN": {"cell_angstrom": [10.5, 10.5, 30.0], "elements": "Si Si O O O Si O Si Si O O Si O O Si O O O O O O Si O O Si Si Si Si O O O Si O O O O Si O Si O O O O O Si O O O Si O O Si O Si O O Si O O O Si O Si O O O O O Si O Si O Hf O Hf O O O O O O O O O Hf Hf Hf Hf O O O O O O O Hf Hf Hf O O O O O Hf Hf O O O O Hf O Hf O O O Hf O Hf Hf O Hf O O Hf O O O O Hf Hf Hf O Hf O O O O O Hf O Hf O O O O Th O Ba O O Ba Ba O O O O O Ba Th Th Th O O O", "tags": "11010011101110000100101101000010011000100000001101111100010111110011101111111111112121212122211211222122222122221212212212121221212111212111122211111111111111111111", "positions_angstrom": [[8.858, 5.533, 12.861], [5.702, 7.518, 9.584], [6.332, 1.3, 5.303], [5.098, 4.164, 17.171], [5.314, 8.679, 8.51], [4.929, 1.329, 6.157], [-0.555, 0.518, 18.574], [8.003, 3.715, 10.658], [10.19, 2.898, 12.408], [9.841, 3.925, 7.03], [6.588, 3.033, 11.019], [6.34, 1.533, 11.637], [1.052, 3.4, 11.689], [1.359, 10.039, 5.55], [8.41, 9.022, 7.497], [3.289, 8.158, 5.73], [5.456, 6.79, 6.526], [8.234, 5.148, 11.398], [3.045, 9.826, 7.743], [9.927, 9.384, 7.068], [4.429, 6.575, 10.13], [8.284, 3.799, 7.492], [2.937, 2.388, 10.179], [10.334, 1.678, 13.442], [10.483, 0.13, 6.195], [5.712, 8.949, 15.659], [7.74, 1.018, 6.077], [6.879, 6.454, 7.221], [4.402, 2.863, 6.237], [0.426, 1.409, 7.065], [9.127, 2.67, 11.208], [3.821, 6.833, 6.509], [3.861, 0.31, 5.466], [1.385, 8.11, 17.02], [9.655, 4.152, 13.343], [8.003, 7.577, 6.892], [0.567, 2.962, 7.456], [3.082, 6.84, 7.987], [1.681, 3.402, 10.197], [7.867, 2.301, 7.064], [8.279, 9.181, 9.089], [9.19, 0.723, 5.324], [6.716, 6.516, 8.84], [3.444, 5.372, 5.883], [4.472, 10.071, 8.516], [1.948, 3.514, 6.882], [-0.288, 8.318, 19.079], [4.058, 10.459, 9.999], [2.856, 9.693, 6.112], [7.664, 5.868, 13.882], [4.752, 1.475, 11.924], [3.36, 5.737, 9.155], [6.417, 8.263, 10.821], [9.906, 10.637, 16.938], [8.104, 3.951, 9.084], [0.556, 2.949, 9.074], [3.469, 4.04, 6.832], [8.57, 9.422, 11.767], [7.447, 10.14, 6.859], [5.22, 9.793, 16.989], [4.061, 3.71, 15.916], [2.313, 0.441, 11.956], [0.422, 7.346, 13.969], [10.003, 6.673, 12.774], [3.98, 4.497, 8.337], [5.157, 0.792, 7.69], [2.187, 5.003, 10.006], [6.792, 0.405, 10.51], [3.428, 1.054, 11.046], [7.414, 4.981, 6.796], [7.569, 9.472, 10.537], [7.198, 1.294, 12.976], [6.892, 6.933, 20.452], [7.5, 3.244, 15.813], [6.93, 1.711, 20.442], [5.152, 5.804, 20.746], [6.932, 8.321, 18.985], [6.957, 0.388, 18.732], [8.644, 3.129, 20.844], [6.188, 7.459, 16.116], [3.368, 3.089, 19.075], [8.664, 0.56, 20.716], [1.667, 10.031, 24.574], [6.773, 5.547, 18.858], [1.664, 3.346, 23.049], [1.75, 4.392, 19.3], [5.164, 8.595, 23.054], [8.542, 9.547, 19.331], [3.415, 7.192, 22.568], [5.232, 3.067, 20.873], [8.666, 10.027, 24.579], [6.914, 9.714, 22.762], [1.664, 1.97, 24.521], [8.786, 5.846, 20.408], [6.873, 9.968, 15.105], [3.417, 0.681, 24.146], [-0.345, 7.208, 17.169], [8.544, 4.403, 19.05], [1.665, 7.221, 24.524], [-0.085, 9.714, 22.759], [-0.082, 7.193, 22.568], [5.175, 8.337, 20.885], [-0.085, 4.464, 22.756], [5.165, 3.347, 23.049], [6.916, 0.68, 24.147], [1.663, 4.779, 24.575], [6.913, 7.194, 22.568], [1.565, 3.107, 20.912], [3.414, 1.943, 22.565], [6.915, 5.93, 24.148], [-0.083, 1.942, 22.563], [8.665, 3.346, 23.048], [8.589, 8.322, 20.97], [5.166, 4.775, 24.578], [5.241, 0.54, 20.655], [3.415, 5.93, 24.15], [6.916, 1.942, 22.564], [5.213, 9.606, 19.126], [-0.084, 5.93, 24.147], [8.666, 7.217, 24.522], [-0.15, 1.828, 20.388], [3.415, 4.465, 22.761], [1.719, 5.729, 20.823], [8.665, 8.596, 23.053], [1.724, 8.299, 20.816], [3.418, 9.717, 22.758], [8.665, 1.966, 24.517], [8.937, 1.065, 16.058], [1.666, 8.597, 23.052], [3.419, 1.643, 20.435], [-0.084, 0.681, 24.145], [9.187, 9.144, 17.025], [3.461, 6.99, 20.459], [6.973, 3.004, 18.816], [5.164, 10.024, 24.583], [3.641, 8.244, 18.828], [8.666, 4.777, 24.576], [3.419, 5.592, 18.901], [5.099, 4.359, 19.254], [1.54, 0.671, 20.38], [0.071, 6.94, 20.511], [5.166, 1.965, 24.516], [6.916, 4.465, 22.759], [5.162, 7.216, 24.524], [-0.066, 8.902, 14.156], [6.497, 1.471, 16.505], [-0.016, 6.488, 15.324], [3.308, 6.724, 16.433], [8.873, 5.408, 17.251], [4.501, 2.169, 15.633], [2.404, 10.271, 14.285], [-0.033, 3.433, 15.816], [0.509, 5.947, 18.614], [3.607, 0.4, 18.815], [4.503, 8.684, 14.626], [2.016, 7.283, 13.78], [2.528, 4.04, 16.312], [4.331, 6.692, 12.933], [1.756, 9.635, 18.65], [6.88, 5.339, 15.941], [8.783, 10.42, 13.714], [-0.091, 3.298, 18.854], [4.649, 4.836, 14.835], [0.956, 10.804, 16.568]]}, "run_times": ["melt and quench of 2 cells with the learned potential PET-MAD, 64 runs (164 atoms): 2,105 to 6,146 s each on 4 vCPUs (AMD EPYC, Intel Xeon).", "r²SCAN relaxation, 128 runs (164 atoms): 163 to 2,644 s each on 16 vCPUs (AMD EPYC, Intel Xeon).", "HSE06 single point, 4 runs (164 atoms): 470 to 730 s each on 16 vCPUs (AMD EPYC, Intel Xeon)."]}